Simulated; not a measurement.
{"formula": "TlCu2ICl2", "space_group": "P2_1/m", "property": "Bader charges", "method": {"name": "r²SCAN+rVV10, with Bader's analysis of the density", "program": "our DFT code", "known_error": "In our tests on over 100 crystals, our DFT code's and VASP's mean charges of an element differed by 0.01 e in the median, and by about 0.3 e at most, in perchlorates, where our DFT code's match a calculation with all the electrons."}, "notes": ["A Bader charge is not an oxidation state: in a salt it's usually smaller, and in an alloy it also counts how the atoms share the space.", "Our own script averages the atoms' charges, and gives any maximum of the density on a bond between two like atoms of a non-metal or metalloid to those atoms.", "The values leave out spin–orbit coupling.", "The remaining notes are on the crystal's structure and ground state.", "r²SCAN+rVV10 puts Cu's and Ag's filled d levels too high, so such a compound's gap is typically 1 to 2 eV too narrow, and can close.", "With spin–orbit coupling a gap in r²SCAN+rVV10 is usually too narrow, so it needn't be nearer the real one than the gap without."], "structure": {"cell": {"a": 7.341, "b": 5.221, "c": 8.186, "beta": 110.47}, "sites": [["Tl", "2e", 0.1705, 0.25, 0.3577], ["Cu", "4f", 0.3916, 0.5017, 0.8409], ["I", "2e", 0.7238, 0.25, 0.9263], ["Cl", "2e", 0.1106, 0.25, 0.7106], ["Cl", "2e", 0.6182, 0.25, 0.4016]], "relaxed_in": "r²SCAN+rVV10", "starting_structure": "a calculated one, made by putting other elements into a structure from the Materials Project or the Crystallography Open Database and relaxing it with the learned potential PET-OMat"}, "values": {"mean_charges_e": {"Tl": 0.74, "Cu": 0.46, "I": -0.33, "Cl": -0.67}, "mean_basin_volumes_Å3": {"Tl": 29.7, "Cu": 13.0, "I": 38.1, "Cl": 26.5}}, "ground_state": {"method": "r²SCAN+rVV10", "program": "our DFT code", "energy_above_hull_meV_per_atom": 0, "magnetic_order": "none"}, "run_times": {"this_property": ["Our DFT code, r²SCAN+rVV10 single point with Bader charges (12 atoms, 144 k-points): 11 s on 16 vCPUs (AMD EPYC)."]}}